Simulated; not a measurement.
{"formula": "Ti4Nb4Ru", "space_group": "Fmmm", "property": "Mössbauer parameters", "of": {"nucleus": "99Ru"}, "method": {"name": "r²SCAN", "program": "dft", "known_error": "In our tests its isomer shifts missed 11 measured ones by 0.06 mm/s on average, of a range of 1.9."}, "notes": ["The parameters are for atoms at rest. Velocities are for the γ ray of 89.4 keV. The coupling is eQVzz, for the excited level's tabulated quadrupole moment Q of +231 mb (Stone, IAEA, INDC(NDS)-0833, 2021).", "The isomer shift is against Ru metal, from the density at the nucleus by a straight line that is fitted to the measured shifts of 11 sites. Four of those are complex ions, which we calculated in salts of our own choice. We haven't compared this nucleus's calculated couplings with measured ones."], "values": {"sites": {"Ru": {"isomer_shift_mm_per_s": 0.13, "quadrupole_coupling_mm_per_s": 0.2, "Vzz_1e21_V_per_m2": 2.62, "asymmetry": 0.55, "Vzz_axis": "along b"}}}, "structure": {"cell": {"a": 4.437, "b": 9.833, "c": 13.946}, "sites": [["Ti", "8h", 0, 0.3482, 0], ["Ti", "8i", 0, 0, 0.3245], ["Nb", "16m", 0, 0.169, 0.1602], ["Ru", "4a", 0, 0, 0]], "relaxed_in": "r²SCAN", "starting_structure": "a calculated one from the Alexandria database"}, "ground_state": {"method": "r²SCAN", "program": "dft", "energy_above_hull_meV_per_atom": 51, "magnetic_order": "none"}, "notes_on_the_results": {"notes": ["By Löwdin's projections, Ru's d orbitals hold 7.38 electrons, and dxy + dx²−y² − (dxz + dyz)/2 − dz² is +0.01, with z along the axis of Vzz. These counts move charge from anions to cations, so they compare only between sites with like neighbours, and to about 0.03 electron. A positive imbalance makes Vzz more positive, but uneven p orbitals, which aren't counted, often outweigh it."]}, "run_times": {"this_property": ["r²SCAN single point with electric field gradients, 2 runs (9 atoms): 15 s (1,372 k-points) and 29 s (3,000 k-points) on 16 vCPUs (AMD EPYC).", "r²SCAN single point (9 atoms, 648 k-points): 40 s on 4 vCPUs (AMD EPYC).", "Together these used 14 vCPU-minutes."]}}